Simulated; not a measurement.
{"formula": "SrCaNiSi", "space_group": "R3m", "property": "electric field gradients and quadrupole couplings", "method": {"name": "r²SCAN+rVV10", "program": "our DFT code", "known_error": "In our tests on 74 crystals, 83 quadrupole couplings of various elements lay typically 10% from the measured ones, and within 25% four times in five, though small ones can be far off."}, "notes": ["The gradients are for atoms at rest. Vzz is the tensor's principal value of largest size. A coupling is the size of eQVzz/h, for the isotope's tabulated quadrupole moment Q (Stone, IAEA, INDC(NDS)-0833, 2021).", "The gradient at Ni is less sure than the known error says. In our repeats of gradients over 0.3 × 10²¹ V/m² that passed our other checks, our DFT code's and VASP's sizes differed by over a quarter at 17 of 48 sites of Ni and 12 of 44 of Ir, against 4% of all others."], "caution": "Some of these results are doubtful; see the notes after them.", "structure": {"cell": {"a": 4.049, "c": 23.61}, "sites": [["Sr", "3a", 0, 0, 0], ["Ca", "3a", 0, 0, 0.1703], ["Ni", "3a", 0, 0, 0.757], ["Si", "3a", 0, 0, 0.4236]], "relaxed_in": "r²SCAN+rVV10", "starting_structure": "a calculated one from the Alexandria database"}, "values": {"sites": {"Sr": {"Vzz_1e21_V_per_m2": -3.81, "asymmetry": 0.0, "isotope": "87Sr", "quadrupole_coupling_size_MHz": 28.1, "highest_NQR_line_MHz": 4.68}, "Ca": {"Vzz_1e21_V_per_m2": 0.04}, "Ni": {"Vzz_1e21_V_per_m2": 3.38, "asymmetry": 0.0, "isotope": "61Ni", "quadrupole_coupling_size_MHz": 13.2, "highest_NQR_line_MHz": 6.61}, "Si": {"Vzz_1e21_V_per_m2": 2.43, "asymmetry": 0.0}}}, "ground_state": {"method": "r²SCAN+rVV10", "program": "our DFT code", "energy_above_hull_meV_per_atom": 71, "magnetic_order": "none"}, "notes_on_the_results": {"notes": ["At Sr, Ni and Si, a coarser mesh of k-points may change the gradient by up to a quarter, or by 0.04 × 10²¹ V/m² where it is small.", "At Ca the asymmetry comes out as 0.00, with Vzz along c, and 43Ca's coupling and highest NQR line as 0.039 and 0.008 MHz. Only Vzz is given as a value, and it shows only that the gradient is near zero, since in a metal so small a one may be mostly the k-mesh's noise."]}, "run_times": {"this_property": ["Our DFT code, r²SCAN+rVV10 single point with electric field gradients, 2 runs (4 atoms): 18 s (4,000 k-points) and 36 s (10,800 k-points) on 16 vCPUs (AMD EPYC)."]}}